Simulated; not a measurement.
{"formula": "C16H8N2", "space_group": "P-1", "property": "effective masses", "method": {"name": "r²SCAN+rVV10 without spin–orbit coupling or phonons, as the bare bands' conductivity masses, averaged over each edge's carriers at 300 K", "program": "The DFT code and BoltzTraP2 26.3.1"}, "notes": ["A carrier's mass is the harmonic mean over directions.", "The distance to the next band is the least at one k-point, among the states within 0.1 eV of the edge.", "A density-of-states mass gives the effective density of states at 300 K, and can lie under the conductivity mass where a band isn't parabolic.", "Coordinates of k are in the reciprocal axes of the conventional cell."], "caution": "Some of these results are doubtful; see the notes after them.", "structure": {"cell": {"a": 3.739, "b": 8.262, "c": 9.004, "alpha": 72.6, "beta": 78.53, "gamma": 88.38}, "sites": [["C", "2i", 0.0111, 0.2671, 0.4085], ["C", "2i", 0.0473, 0.8461, 0.6758], ["C", "2i", 0.0934, 0.1907, 0.1653], ["C", "2i", 0.2082, 0.4158, 0.3318], ["C", "2i", 0.2969, 0.344, 0.0816], ["C", "2i", 0.3547, 0.4595, 0.1667], ["C", "2i", 0.3812, 0.2747, 0.8328], ["C", "2i", 0.4434, 0.3878, 0.9172], ["H", "2i", 0.0483, 0.1022, 0.1025], ["H", "2i", 0.1001, 0.7655, 0.4652], ["H", "2i", 0.2063, 0.963, 0.6151], ["H", "2i", 0.2574, 0.502, 0.3963], ["N", "2i", 0.327, 0.1835, 0.7632]], "relaxed_in": "r²SCAN+rVV10", "starting_structure": "a measured one from the Crystallography Open Database"}, "values": {"electron_mass_mₑ": 3.0, "electron_masses_by_direction_mₑ": {"at 31° from the normal to the bc plane": 1.8, "at 12° from [1−11]": 3.2, "at 8° from [1−1−1]": 7.7}, "electron_density_of_states_mass_mₑ": 2.8, "effective_density_of_conduction_states_at_300_K_per_cm3": 1.2e+20, "conduction_bottom_at": "zone-boundary point k = (0, 0.5, 0)", "distance_to_the_next_conduction_band_eV": 2.02, "hole_mass_mₑ": 4.0, "hole_masses_by_direction_mₑ": {"at 5° from a": 2.4, "at 7° from [011]": 5.2, "at 8° from [11−1]": 7.1}, "hole_density_of_states_mass_mₑ": 3.5, "effective_density_of_valence_states_at_300_K_per_cm3": 1.7e+20, "valence_top_at": "zone-boundary point k = (0, 0.5, 0.5)", "distance_to_the_next_valence_band_eV": 1.12}, "ground_state": {"method": "r²SCAN+rVV10", "program": "dft", "energy_above_hull_meV_per_atom": 248, "magnetic_order": "none"}, "notes_on_the_results": {"notes": ["The remaining notes are on the crystal's structure and ground state.", "In our tests on crystals of molecules, so narrow a gap in r²SCAN+rVV10 was typically 25 to 40% narrower than HSE06's, which may itself be too narrow."], "on_the_method": {"known_error": "We have no test on crystals of molecules or on bands as narrow as its holes', whose masses depend strongly on the functional, and whose real carriers often hop as small polarons."}}, "run_times": {"this_property": ["r²SCAN+rVV10 single point with band energies, 5 runs (26 atoms, 48 k-points): from 8 s (bands at 110 k-points) to 16 s (bands at 282 k-points) on 16 vCPUs (Intel Xeon), summing to 56 s.", "BoltzTraP2, band interpolation and Boltzmann transport (26 atoms, 2 bands, 422 irreducible k-points): 6 s on 4 vCPUs (Intel Xeon).", "Together these used 15 vCPU-minutes."]}}